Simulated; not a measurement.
{"formula": "SrHfP2", "space_group": "R3m", "property": "relaxed structure and formation energy", "method": {"name": "r²SCAN", "program": "dft", "known_error": "On compounds other than oxides and halides in our tests, it missed measured formation enthalpies by 0.06 eV per atom and volumes by 1.6% on average. Its competing phases and elements may have used any of our builds. Put on one zero, their energies agreed within 0.13 meV per atom in nine of ten, but about one magnetic run in fifty ended in another state."}, "notes": ["A learned potential took the relaxation's first steps, and DFT finished it. No distortion of lower symmetry was looked for, except any that an order of spins or orbitals brings, so the crystal may be unstable against one.", "The values with spin–orbit coupling rest on a further run, with no atom moved. All the others leave it out.", "The hull is built from a list of measured and predicted phases of these elements, in the same method. Most of those were relaxed by a learned potential and then loosely by DFT, which in a few left the potential's cell as it was.", "In our tests the cohesive energies of 22 transition metals missed by 0.4 eV per atom on average, and a compound carries its elements' errors in proportion.", "The states at the Fermi level are averaged over about 0.1 eV.", "A label such as P1 counts that element's sites, in the structure's order.", "The formation energy is relative to fcc Sr (ferromagnetic in r²SCAN, unlike the real metal; the moments lower that metal by about 8 meV per Sr atom), hcp Hf and black P (measured enthalpies usually start from red P or else from white P, which lies higher)."], "structure": {"cell": {"a": 3.881, "c": 21.158}, "sites": [["Sr", "3a", 0, 0, 0], ["Hf", "3a", 0, 0, 0.1709], ["P", "3a", 0, 0, 0.5719], ["P", "3a", 0, 0, 0.7678]], "relaxed_in": "r²SCAN", "before_relaxation": {"source": "a calculated one from the Alexandria database", "space_group": "R3m", "cell": {"a": 3.88, "c": 21.169}, "sites": [["Sr", "3a", 0, 0, 0], ["Hf", "3a", 0, 0, 0.1711], ["P", "3a", 0, 0, 0.572], ["P", "3a", 0, 0, 0.7677]]}}, "values": {"formation_energy_eV_per_atom": -1.323, "energy_above_hull_meV_per_atom": 79, "cohesive_energy_eV_per_atom": 5.05, "band_gap_eV": 0.0, "states_at_fermi_level_per_eV_per_atom": 0.11, "unenhanced_sommerfeld_coefficient_mJ_per_K2_per_mol_of_atoms": 0.25, "density_g_per_cm3": 5.92, "volume_Å3_per_atom": 23.0, "magnetic_order": "none", "formation_energy_with_spin_orbit_eV_per_atom": -1.321, "band_gap_with_spin_orbit_eV": 0.0, "states_at_fermi_level_with_spin_orbit_per_eV_per_atom": 0.11, "dimensions_of_bonding": 3, "is_polar": true, "nearest_neighbours_Å": {"Hf–P": 2.66, "Sr–P": 3.01}, "neighbours": {"Sr": "6 P (3 at 3.01 and 3 at 3.10 Å) [SrP₆ trigonal prism]", "Hf": "6 P (3 at 2.66 and 3 at 2.68 Å) [HfP₆ octahedron, angles 87 to 94°]", "P1": "3 Hf at 2.66 Å and 3 Sr at 3.01 Å", "P2": "3 Hf at 2.68 Å and 3 Sr at 3.10 Å"}, "shortest_distances_of_other_pairs_Å": {"Sr–Hf": 3.62, "Sr–Sr": 3.88, "Hf–Hf": 3.88}, "lowest_mixture_of_other_formulas": [{"formula": "HfP", "space_group": "P6_3/mmc", "share_of_atoms": 0.5, "formation_energy_eV_per_atom": -1.437, "structure_is_from": "the Materials Project"}, {"formula": "SrP", "space_group": "P-62m", "share_of_atoms": 0.5, "formation_energy_eV_per_atom": -1.251, "structure_is_from": "the Materials Project"}], "energy_above_that_mixture_meV_per_atom": 21}, "notes_on_the_results": {"notes": ["Through its 6 P, Sr shares a face with 1 Hf, edges with 6 Sr and 3 Hf, and corners with 9 Hf. Through its 6 P, Hf shares a face with 1 Sr, edges with 3 Sr and 6 Hf, and corners with 9 Sr.", "The crystal lies 79 meV per atom above another structure of this formula, one from Alexandria in space group R-3m. That structure has a formation energy of −1.401 eV per atom and 22.7 Å³ per atom, and is listed with 4 atoms in its primitive cell. On its own mesh of k-points, that structure's gap is zero in r²SCAN.", "No moments survive from a start with parallel spins.", "It has no gap, as the valence and conduction bands overlap, by at least 0.32 eV.", "With spin–orbit coupling it has no gap, as the valence and conduction bands overlap by at least 0.38 eV. Without it there is none, as they overlap by at least 0.32 eV. The two overlaps come from different k-points, so a change in them needn't all be the coupling's."]}, "run_times": {"relaxation_and_ground_state": ["The learned potential PET-MAD, first guess at the structure, which DFT may not use (4 atoms): 9 s on 4 vCPUs (AMD EPYC).", "r²SCAN single point, 3 runs (4 atoms): from 7 s (108 k-points, spin-polarised) to 10 s (432 k-points, spin-polarised, light settings) on 4 vCPUs (Intel Xeon), summing to 25 s.", "r²SCAN relaxation (4 atoms, 400 k-points, 4 steps): 10 s on 4 vCPUs (Intel Xeon).", "r²SCAN relaxation (4 atoms, 2,916 k-points, 5 steps): 68 s on 16 vCPUs (Intel Xeon).", "r²SCAN single point with band energies, 2 runs (4 atoms, 500 k-points): 11 s (bands at 15 k-points) and 19 s (bands at 266 k-points) on 4 vCPUs (Intel Xeon).", "r²SCAN single point with band energies (4 atoms, 500 k-points, bands at 836 k-points): 20 s on 16 vCPUs (Intel Xeon).", "r²SCAN single point with density of states (4 atoms, 1,728 k-points): 38 s on 4 vCPUs (Intel Xeon).", "r²SCAN+SOC single point with density of states (4 atoms, 1,728 k-points): 27 s on 16 vCPUs (Intel Xeon).", "r²SCAN+SOC single point with band energies (4 atoms, 1,728 k-points, bands at 9 k-points): 15 s on 16 vCPUs (Intel Xeon).", "Together these used 42 vCPU-minutes."]}}